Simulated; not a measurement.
{"material": "amorphous Sn₇₇Mg₁₆Zn₇ oxide", "family": "amorphous oxide semiconductors", "design": {"base": "Sn", "second": "Mg", "second_percent": 16, "third": "Zn", "third_percent": 7, "fourth": null, "fourth_percent": 0}, "nominal_atomic_percent": {"Mg": 5.78, "O": 63.9, "Sn": 27.8, "Zn": 2.53}, "method": "One cell of this glass, which learned potentials quenched from the melt and DFT then relaxed. One cell's values scatter about the glass's. Springs kept the hot anions from pairing. So fast a quench leaves more disorder than a real glass has, and the composition may really crystallise or unmix. VASP then calculated the cells in r²SCAN+rVV10 at one k-point, without spin. A cell counts as relaxed if no force is over 0.15 eV/Å. A learned potential proposes how the ions follow a strain or a field, and directions in which it slides are pinned. That can leave one cell's modulus a fifth too high. The moduli are Voigt's averages, an upper bound. Neighbours are counted within 1.32 times the cation's usual distance to its three nearest anions, and their means are over the cations. The mean bond length averages each kind of bond's median. The formation energy is from the elements' crystals and molecules, whose runs had their own cutoff and k-meshes, with no correction. The electrons' responses are plain r²SCAN's. ε∞ is from our DFT code, by perturbation theory on a 3×3×3 mesh, with the cells as VASP had relaxed them. The ions' part of κ is VASP's, with Born charges from a finite field at one k-point. The spectrum is VASP's, of independent electrons on a 3×3×3 mesh, with the empty bands raised by HSE06's shift. Tauc's line is fitted where α is 30,000 to 200,000 per cm, and no gap is given where it ends well below the cells' lowest transitions. The index is at 633 nm, from our DFT code's ε∞, with that spectrum's dispersion.", "check_against_measurements": {"summary": "Against measurements on dense films and bulk glasses of oxides and oxynitrides, this method's mean error, and its root-mean-square error in a change, were: density 1% low and 5% (45 cases); Young's modulus 18% low and 21% (29 cases); index 1% high and 3% (34 cases); dielectric constant κ 3% low and 37% (76 cases); Tauc gap 13% low and 23% (31 cases, and 1 with no value). Over amorphous materials of all sorts, they were 1% high and 2% for 50 bond lengths, and 1% high and 13% for 53 coordination numbers. No formation energy or thermal conductivity was compared. Those cases had ε∞ from VASP's finite field at one k-point, so the index and κ with our DFT code's ε∞ haven't been compared with measurements.", "properties": {"density": {"bar": "met", "least_change_taken_as_resolved": "12%"}, "Young's modulus": {"bar": "missed, with an error in a change of 21% (23% among films), against a bar of 11% and 64% for predicting no change", "least_change_taken_as_resolved": "26%"}, "refractive index": {"bar": "missed, with an error in a change of 4.1% among films, against a bar of 3.5% and 19% for predicting no change", "least_change_taken_as_resolved": "7%"}, "dielectric constant κ": {"bar": "missed, with an error in a change of 37% (45% among films), against a bar of 15% and 90% for predicting no change", "least_change_taken_as_resolved": "57%"}, "mean bond length": {"bar": "missed, with an error in a change of 2.7% among films, against a bar of 2% and 22% for predicting no change", "least_change_taken_as_resolved": "4%"}, "mean coordination number": {"bar": "missed, with an error in a change of 13% (15% among films), against a bar of 10% and 69% for predicting no change", "least_change_taken_as_resolved": "17%"}}}, "atoms_in_the_cell": {"Mg": 6, "O": 64, "Sn": 28, "Zn": 2}, "density_g_per_cm3": 6.225, "youngs_modulus_gpa": 131.331, "mean_coordination": 5.722, "mean_bond_length_angstrom": 2.079, "formation_energy_ev_per_atom": -1.889, "static_dielectric_constant": 15.924, "refractive_index": 2.085, "bulk_modulus_gpa": 125.229, "shear_modulus_gpa": 49.551, "electronic_dielectric_constant": 4.153, "hse06_gap_between_levels_at_gamma_ev": 2.552, "failures": [], "structure_from_the_learned_potential": {"cubic_cell_side_angstrom": 10.734, "positions_angstrom": {"Mg": [[6.316, 2.106, 5.08], [2.447, 3.603, 10.165], [6.908, 10.696, 2.522], [7.662, 2.53, 7.496], [1.592, 3.618, 4.047], [9.886, 9.19, 1.619]], "O": [[3.397, 3.464, 8.296], [5.393, 1.218, 3.583], [7.833, 1.154, 3.986], [7.066, 9.983, 9.564], [10.726, 6.081, 1.828], [8.407, 3.971, 3.184], [6.863, 7.275, 9.018], [1.802, 7.457, 7.943], [9.021, 8.712, 6.56], [2.748, 1.735, 5.385], [4.722, 9.113, 4.256], [7.208, 2.209, 9.317], [4.08, 6.478, 7.443], [3.41, 0.659, 2.083], [8.877, 5.018, 10.471], [5.836, 3.94, 4.225], [6.027, 0.993, 0.953], [0.518, 7.099, 5.52], [6.214, 8.911, 1.548], [7.413, 9.232, 3.847], [4.269, 9.035, 7.866], [8.717, 2.672, 0.807], [2.736, 10.06, 10.028], [3.426, 3.321, 3.058], [4.703, 0.31, 6.166], [0.431, 2.324, 2.965], [4.806, 0.908, 8.784], [8.264, 3.299, 5.644], [1.786, 10.606, 3.91], [1.062, 4.787, 7.248], [6.561, 8.662, 6.6], [0.034, 9.463, 8.908], [9.27, 3.556, 8.054], [6.728, 5.418, 6.868], [10.569, 4.68, 4.439], [1.234, 9.545, 6.138], [3.098, 5.109, 0.627], [5.483, 4.718, 9.439], [1.468, 7.309, 10.612], [3.504, 4.644, 5.722], [4.695, 6.399, 2.412], [10.279, 8.42, 3.454], [5.888, 3.957, 1.33], [6.869, 6.331, 0.922], [2.979, 7.544, 5.255], [7.896, 6.455, 3.413], [2.236, 8.236, 2.51], [8.453, 10.448, 1.312], [0.651, 4.572, 10.076], [1.31, 1.983, 0.064], [2.205, 5.531, 3.52], [9.769, 1.24, 9.546], [4.471, 7.56, 10.488], [0.185, 2.631, 5.588], [3.938, 2.428, 0.132], [9.968, 0.384, 5.031], [5.597, 2.841, 6.864], [1.72, 1.089, 7.843], [5.625, 6.618, 4.813], [7.364, 0.609, 6.747], [9.187, 7.902, 0.326], [0.531, 10.333, 0.945], [9.778, 6.824, 8.337], [8.891, 6.02, 5.847]], "Sn": [[9.954, 6.452, 3.756], [4.916, 4.667, 7.497], [2.031, 6.454, 1.706], [10.369, 6.408, 10.334], [3.011, 8.185, 9.357], [4.772, 2.337, 1.962], [10.093, 4.351, 6.448], [7.917, 0.908, 10.607], [4.173, 5.06, 3.856], [4.701, 8.028, 6.112], [1.444, 8.579, 4.281], [7.322, 5.057, 4.869], [3.692, 1.762, 7.279], [8.236, 10.163, 5.346], [4.997, 5.729, 0.383], [7.235, 8.203, 10.698], [7.833, 4.49, 1.355], [0.987, 0.801, 5.937], [1.45, 0.989, 1.922], [9.426, 2.361, 4.063], [9.91, 3.244, 9.944], [5.949, 10.272, 7.84], [0.102, 8.329, 7.336], [3.825, 0.208, 4.243], [2.224, 6.097, 6.443], [7.904, 7.097, 7.399], [0.892, 0.274, 9.694], [6.112, 7.773, 3.169]], "Zn": [[4.219, 0.402, 10.672], [5.475, 2.78, 9.763]]}}, "structure_relaxed_by_dft": {"cubic_cell_side_angstrom": 10.725, "positions_angstrom": {"Mg": [[6.347, 2.128, 5.055], [2.446, 3.605, 10.155], [6.902, 10.686, 2.516], [7.656, 2.526, 7.482], [1.582, 3.626, 4.027], [9.89, 9.17, 1.621]], "O": [[3.392, 3.462, 8.289], [5.397, 1.22, 3.59], [7.844, 1.159, 3.951], [7.055, 9.982, 9.55], [10.715, 6.08, 1.83], [8.4, 3.997, 3.173], [6.873, 7.285, 9.023], [1.793, 7.439, 7.943], [9.01, 8.701, 6.552], [2.751, 1.73, 5.386], [4.712, 9.098, 4.244], [7.21, 2.221, 9.308], [4.082, 6.474, 7.445], [3.414, 0.654, 2.091], [8.866, 5.003, 10.447], [5.834, 3.941, 4.205], [6.027, 0.993, 0.952], [0.517, 7.082, 5.511], [6.181, 8.908, 1.548], [7.401, 9.229, 3.845], [4.26, 9.022, 7.877], [8.718, 2.66, 0.823], [2.724, 10.057, 10.023], [3.418, 3.311, 3.06], [4.673, 0.273, 6.172], [0.433, 2.322, 2.955], [4.801, 0.911, 8.781], [8.236, 3.293, 5.631], [1.782, 10.601, 3.91], [1.075, 4.764, 7.235], [6.555, 8.641, 6.604], [0.023, 9.453, 8.891], [9.276, 3.539, 8.039], [6.726, 5.408, 6.872], [10.548, 4.665, 4.424], [1.24, 9.539, 6.138], [3.097, 5.109, 0.624], [5.479, 4.712, 9.434], [1.469, 7.304, 10.601], [3.514, 4.642, 5.719], [4.696, 6.391, 2.411], [10.268, 8.421, 3.458], [5.882, 3.947, 1.325], [6.874, 6.328, 0.924], [2.976, 7.543, 5.258], [7.876, 6.477, 3.424], [2.239, 8.227, 2.514], [8.428, 10.393, 1.284], [0.653, 4.568, 10.066], [1.299, 1.99, 0.063], [2.2, 5.527, 3.519], [9.757, 1.231, 9.529], [4.463, 7.554, 10.48], [0.186, 2.63, 5.58], [3.924, 2.424, 0.14], [9.96, 0.381, 5.045], [5.588, 2.831, 6.843], [1.715, 1.084, 7.839], [5.614, 6.612, 4.821], [7.345, 0.612, 6.727], [9.19, 7.89, 0.324], [0.526, 10.329, 0.942], [9.767, 6.803, 8.324], [8.885, 6.014, 5.841]], "Sn": [[9.934, 6.449, 3.751], [4.912, 4.658, 7.494], [2.031, 6.452, 1.701], [10.363, 6.4, 10.315], [3.003, 8.185, 9.355], [4.77, 2.335, 1.963], [10.088, 4.349, 6.44], [7.914, 0.909, 10.593], [4.167, 5.055, 3.852], [4.694, 8.021, 6.118], [1.443, 8.572, 4.282], [7.303, 5.071, 4.868], [3.691, 1.759, 7.275], [8.238, 10.155, 5.34], [5.0, 5.729, 0.381], [7.239, 8.217, 10.704], [7.821, 4.481, 1.337], [0.987, 0.803, 5.931], [1.457, 0.992, 1.913], [9.418, 2.387, 4.049], [9.904, 3.234, 9.935], [5.94, 10.259, 7.836], [0.1, 8.315, 7.322], [3.83, 0.205, 4.241], [2.229, 6.09, 6.444], [7.895, 7.087, 7.398], [0.884, 0.274, 9.68], [6.094, 7.776, 3.174]], "Zn": [[4.217, 0.393, 10.672], [5.469, 2.769, 9.761]]}}, "run_times": ["r²SCAN response to a field in our DFT code, 4 runs (100 to 102 atoms): 26 to 33 s each on one H100."]}